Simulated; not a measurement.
{"formula": "SrPdCu4", "space_group": "F-43m", "property": "orbital make-up of the electronic states", "method": {"name": "r²SCAN, with Löwdin's projections of the states", "program": "our DFT code", "known_error": "In our tests on 61 crystals, our DFT code and VASP agreed within 0.05 eV on a centre and 1 point on a share nine times in ten, but another choice of orbitals often changes a share by 10 to 60% of itself, and typically moves a centre by 0.1 eV, or by 0.3 for an early metal's d and 0.7 for a metal's p."}, "notes": ["Our DFT code projects the states on free atoms' orbitals, made orthogonal by Löwdin's method, and our own script averages over energy, so counts and shares are approximate.", "A shell's centre is the mean energy of the middle 80% of its filled states, over all its element's atoms, and its marks are the means around their 10% and 90% points. Its count includes its share of the bonds, so a formally empty shell has one too.", "Energies are from the Fermi level, and states are counted down to −12 eV. A shell may have gaps between its marks, so its centre is a mean and needn't be a level. Weight in a distant band can pull a mark far out, and the centre too.", "Densities of states are of both spins, and are converged to about 5%, except beside narrow peaks and in dips. Those at the Fermi level are averaged over about 0.1 eV, so beside a steep edge they take in its tail.", "The empty d shell of Sr is projected on for the shares, and not for the counts.", "The d shell of Sr is wide enough to take in part of the neighbours' states, so its weight at the Fermi level can be too high."], "caution": "Some of these results are doubtful; see the notes after them.", "values": {"filled_shells": {"Pd 4d": {"electrons_per_atom": 9.6, "centre_eV": -2.36, "lower_mark_eV": -3.9, "upper_mark_eV": -1.4}, "Cu 3d": {"electrons_per_atom": 9.8, "centre_eV": -2.95, "lower_mark_eV": -4.0, "upper_mark_eV": -1.9}}, "states_at_the_fermi_level_per_eV_per_atom": 0.23, "mean_states_per_eV_per_atom_in_ranges_from_the_fermi_level": {"−1.5 to 0 eV": 0.39, "−0.3 to 0 eV": 0.23, "0 to 0.3 eV": 0.26, "0 to 1.5 eV": 0.4}, "shares_at_the_fermi_level_percent": {"Sr 4d": 20, "Cu 3d": 16, "Pd 4d": 10, "the rest": 55}, "states_at_the_fermi_level_per_eV_per_atom_of_its_element": {"Sr 4d": 0.28, "Pd 4d": 0.14, "Cu 3d": 0.055}}, "structure": {"cell": {"a": 7.172}, "sites": [["Sr", "4a", 0, 0, 0], ["Pd", "4c", 0.25, 0.25, 0.25], ["Cu", "16e", 0.6235, 0.6235, 0.6235]], "relaxed_in": "r²SCAN", "starting_structure": "a calculated one from the Alexandria database"}, "ground_state": {"method": "r²SCAN", "program": "our DFT code", "energy_above_hull_meV_per_atom": 120, "magnetic_order": "none"}, "notes_on_the_results": {"notes": ["Within 1.5 eV of the Fermi level the density of states, per eV and atom and averaged over about 0.1 eV, is highest (1.01) at the lower end of that range. Within 1.5 eV of the Fermi level it is lowest (0.23) at −0.20 eV.", "The rest of the states lies in shells that aren't named, such as most elements' outer s, or in no orbital, as between the atoms. At the Fermi level it is so large that the named shells are a poor description. Most metals' empty p shells aren't projected on, so their neighbours' counts and shares take in part of that weight."]}, "run_times": {"this_property": ["Our DFT code, r²SCAN single point with density of states, 2 runs (6 atoms, 9×9×9 k-mesh, 16×16×16 k-mesh for the density of states): 46 to 50 s each on 4 vCPUs (Intel Xeon).", "Of these, the runs added for the analysis of the shells (methods run: r²SCAN) used 3.1 vCPU-minutes.", "Of these, the runs added for the analysis of the Fermi level (methods run: r²SCAN) used 3.3 vCPU-minutes.", "A calculation may also rest on runs that weren't added for it."]}}